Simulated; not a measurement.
{"formula": "CaMn3Ge2", "space_group": "P6_3/mmc", "property": "magnetic ground state among collinear orders", "method": {"name": "r²SCAN", "program": "dft", "known_error": "On metals of V to Ni other than oxides and halides in our tests, it told rightly whether a magnet has a net moment or is an antiferromagnet in 82 of 96, made strong magnets' net moments 14% too large on average, and gave moments to 13 of 22 that have no magnetic order. Its competing phases and elements may have used any of our builds. Put on one zero, their energies agreed within 0.13 meV per atom in nine of ten, but about one magnetic run in fifty ended in another state."}, "notes": ["The moments are spins alone, and a site's is that within a sphere whose radius is about 0.4 of its atom's shortest bond.", "A label such as Mn1 counts that element's sites, in the structure's order.", "Moments that are too large can reverse the polarisation's sign, as they do in iron.", "In our tests r²SCAN made most magnetic metals' net moments too large, a few by over half. A weak moment can be several times too large, and even a large one may not be real.", "r²SCAN's large moments on Mn made several metals' volumes over 5% too large in our tests."], "caution": "Some of these results are doubtful; see the notes after them.", "structure": {"cell": {"a": 4.267, "c": 14.163}, "sites": [["Ca", "2b", 0, 0, 0.25], ["Mn", "2a", 0, 0, 0], ["Mn", "4f", "1/3", "2/3", 0.0744], ["Ge", "4f", "1/3", "2/3", 0.6145]], "relaxed_in": "r²SCAN", "starting_structure": "a calculated one from the Alexandria database"}, "values": {"magnetic_order": "ferrimagnetic", "kind_of_order_is_decided_in_this_method": true, "net_moment_μB_per_formula_unit": 3.3, "magnetisation_T": 0.34, "site_moments_μB": {"Mn1": -3.9, "Mn2": 3.59, "Ge": -0.1}, "spin_polarisation_at_fermi_level_percent": -25, "list_of_orders": [{"order": "the ground state's order (spins opposed in all of the Mn1–Mn2 pairs at 2.68 Å and none of the Mn2–Mn2 pairs at 4.98 Å)", "energy_meV_per_magnetic_atom": -189}, {"order": "spins opposed in all of the Mn1–Mn2 pairs at 2.68 Å and all of the Mn2–Mn2 pairs at 4.98 Å", "energy_meV_per_magnetic_atom": -178}, {"order": "spins opposed in 2/3 of the Mn1–Mn2 pairs at 2.68 Å and none of the Mn2–Mn2 pairs at 4.98 Å", "energy_meV_per_magnetic_atom": -124}, {"order": "parallel spins", "energy_meV_per_magnetic_atom": 0}]}, "ground_state": {"method": "r²SCAN", "program": "dft", "energy_above_hull_meV_per_atom": 62}, "notes_on_the_results": {"notes": ["By their coarse meshes of k-points, the list's energies can be several meV off.", "The polarisation is averaged over about 0.1 eV, and is negative since it favours the minority spin.", "Spins are opposed in all of the Mn1–Mn2 pairs at 2.68 Å and in none of the Mn2–Mn2 pairs at 3.24 Å.", "This is the lowest state found from 26 collinear starts. The list's distances and energies, per Mn, are from rougher runs with fewer k-points, on one structure close to the final one. With the two compared states relaxed and with the full k-points, this state lies 168 meV per Mn below parallel spins. The list leaves out further states, from −99 up."]}}